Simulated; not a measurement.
{"formula": "ScNiZnAl", "space_group": "F-43m", "property": "relaxed structure and formation energy", "method": {"name": "r²SCAN", "program": "dft", "known_error": "On alloys and other crystals with few anions or none in our tests, it missed measured formation enthalpies by 0.05 eV per atom and volumes by 1.5% on average. Its competing phases and elements may have used any of our builds. Put on one zero, their energies agreed within 0.13 meV per atom in nine of ten, but about one magnetic run in fifty ended in another state."}, "notes": ["A learned potential took the relaxation's first steps, and DFT finished it. No distortion of lower symmetry was looked for, except any that an order of spins or orbitals brings, so the crystal may be unstable against one.", "The hull is built from a list of measured and predicted phases of these elements, in the same method. Most of those were relaxed by a learned potential and then loosely by DFT, which in a few left the potential's cell as it was.", "In our tests the cohesive energies of 22 transition metals missed by 0.4 eV per atom on average, and a compound carries its elements' errors in proportion.", "The states at the Fermi level are averaged over about 0.1 eV.", "Our list of phases has no other structure of this formula, so none was compared."], "values": {"formation_energy_eV_per_atom": -0.502, "energy_above_hull_meV_per_atom": 63, "cohesive_energy_eV_per_atom": 3.94, "band_gap_eV": 0.0, "states_at_fermi_level_per_eV_per_atom": 0.44, "unenhanced_sommerfeld_coefficient_mJ_per_K2_per_mol_of_atoms": 1.05, "density_g_per_cm3": 5.56, "volume_Å3_per_atom": 14.62, "magnetic_order": "none", "dimensions_of_bonding": 3, "is_polar": false, "nearest_neighbours_Å": {"Ni–Al": 2.67, "Sc–Ni": 2.67, "Sc–Zn": 2.67}, "neighbours": {"Sc": "4 Ni at 2.67 Å, 4 Zn at 2.67 Å and 6 Al at 3.08 Å", "Ni": "4 Sc at 2.67 Å, 4 Al at 2.67 Å and 6 Zn at 3.08 Å", "Zn": "4 Sc at 2.67 Å, 4 Al at 2.67 Å and 6 Ni at 3.08 Å", "Al": "4 Ni at 2.67 Å, 4 Zn at 2.67 Å and 6 Sc at 3.08 Å"}, "lowest_mixture_of_other_formulas": [{"formula": "ScZn2", "space_group": "P6/mmm", "share_of_atoms": 0.375, "formation_energy_eV_per_atom": -0.407, "structure_is_by_analogy": true}, {"formula": "ScNiAl", "space_group": "Pnma", "share_of_atoms": 0.375, "formation_energy_eV_per_atom": -0.648, "structure_is_from": "our own calculations"}, {"formula": "NiAl", "space_group": "Pm-3m", "share_of_atoms": 0.25, "formation_energy_eV_per_atom": -0.676, "structure_is_from": "the Materials Project"}], "energy_above_that_mixture_meV_per_atom": 63}, "structure": {"cell": {"a": 6.162}, "sites": [["Sc", "4a", 0, 0, 0], ["Ni", "4c", 0.25, 0.25, 0.25], ["Zn", "4d", 0.75, 0.75, 0.75], ["Al", "4b", 0.5, 0.5, 0.5]], "relaxed_in": "r²SCAN", "before_relaxation": {"source": "a calculated one from the Alexandria database", "space_group": "F-43m", "cell": {"a": 6.221}, "sites": [["Sc", "4a", 0, 0, 0], ["Ni", "4c", 0.25, 0.25, 0.25], ["Zn", "4d", 0.75, 0.75, 0.75], ["Al", "4b", 0.5, 0.5, 0.5]]}}, "notes_on_the_results": {"notes": ["The formation energy is relative to hcp Sc (ferromagnetic in r²SCAN, unlike the real metal; the moments lower that metal by about 40 meV per Sc atom), ferromagnetic fcc Ni, hcp Zn and fcc Al.", "No lower state came from starting with parallel or opposed spins."]}, "run_times": {"relaxation_and_ground_state": ["The learned potential PET-OMat, first guess at the structure, which DFT may not use (4 atoms): 9 s on 4 vCPUs (AMD EPYC).", "r²SCAN single point, 7 runs: from 6 s (4 atoms, 8×8×8 k-mesh, light settings) to 16 s (8 atoms, 256 k-points, spin-polarised, light settings) on 4 vCPUs, summing to 68 s.", "r²SCAN relaxation, 2 runs (4 atoms): 10 s (9×9×9 k-mesh, 5 steps) and 17 s (15×15×15 k-mesh, 4 steps) on 4 vCPUs (Intel Xeon).", "r²SCAN single point with band energies (4 atoms, 9×9×9 k-mesh, bands at 132 k-points): 6 s on 4 vCPUs (AMD EPYC).", "Together these used 7.3 vCPU-minutes."]}}